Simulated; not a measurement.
{"formula": "Zr6CrIn2", "space_group": "P-62m", "property": "magnetic ordering temperature, exchange couplings and magnons", "method": {"name": "r²SCAN linear response, with a classical Monte Carlo", "program": "The DFT code and UppASD 6.0.2"}, "notes": ["The spins are turned slightly, with all the electrons free to relax, and the energy is mapped on E = −Σ J e·e over pairs of unit vectors, so a positive J favours parallel spins.", "The model leaves out anisotropy, which can hold a collinear order against a small gain.", "The Curie–Weiss temperature is much rougher than an ordering temperature, and can have the wrong sign where couplings compete.", "A coupling's neighbours are the number of such pairs that an atom of its first site has, on average.", "An element's sites are numbered as they come in the structure.", "The remaining notes are on the crystal's structure and ground state.", "r²SCAN puts the magnetic metals Cr, Fe and Co too low in energy beside many of their compounds, so one that has been made can seem unstable, most of all where that element is among its competing phases.", "r²SCAN can give a metal moments that are too large, or that the real one lacks, and can choose the wrong order."], "caution": "Some of these results are doubtful; see the notes after them.", "structure": {"cell": {"a": 8.167, "c": 3.475}, "sites": [["Zr", "3f", 0.3798, 0, 0], ["Zr", "3g", 0.7442, 0, 0.5], ["Cr", "1a", 0, 0, 0], ["In", "2d", "1/3", "2/3", 0.5]], "relaxed_in": "r²SCAN", "starting_structure": "a calculated one from the Alexandria database"}, "values": {"neel_temperature_K": null, "mean_field_temperature_K": null, "curie_weiss_temperature_K": -526, "model_keeps_the_order": false, "magnon_bandwidth_meV": null, "mean_spins_by_hirshfeld_partitioning_μB": {"Cr": 2.73}, "chief_couplings": [{"pair": "Cr–Cr", "distance_Å": 3.48, "neighbours": 2, "spins": "opposed", "J_meV": -82.1}, {"pair": "Cr–Cr", "distance_Å": 6.95, "neighbours": 2, "spins": "parallel", "J_meV": 6.0}, {"pair": "Cr–Cr", "distance_Å": 8.17, "neighbours": 6, "spins": "67% opposed", "J_meV": -8.6}, {"pair": "Cr–Cr", "distance_Å": 8.88, "neighbours": 12, "spins": "33% opposed", "J_meV": 7.0}]}, "ground_state": {"method": "r²SCAN", "program": "dft", "energy_above_hull_meV_per_atom": 84, "magnetic_order": "antiferromagnetic"}, "notes_on_the_results": {"notes": ["In this calculation it is a metal. The moment on Zr1 (0.70 μB) counts as induced, and not as a spin. Induced moments are by Hirshfeld's partitioning. The spins of Cr are given the atoms' own moments, by Hirshfeld's partitioning, since the DFT code's figure for the moment that turns with each is much smaller, or of the other sign. The magnons depend on that choice, and are rough.", "All of one atom's couplings add up to: Cr +218 meV. In such a sum each counts as positive where it favours this order. The model fades them out between 12 and 24 Å, and each sum is of the faded ones, though the chief couplings are given whole. Pairs that the crystal's symmetry relates have different couplings in this order, which no Heisenberg model on a rigid lattice would give. The couplings are therefore averaged, and then add up to: Cr +223 meV. In the model, parallel spins lie 180 meV per spin above this order, with the structure held.", "Cooled in UppASD, the model ends in a spiral or canted state, 17 meV per spin below this order. That gain is 13.0% of the cooled state's energy. In that state the Cr–Cr pairs at 8.88 Å that are opposed in this order have a mean cosine of +0.50, and the Cr–Cr pairs at 8.88 Å that are parallel in this order have a mean cosine of +0.50. That is for the averaged couplings. With those that were calculated, a small turn lowers this order's energy markedly, so a canted state or another order may lie lower.", "In a classical Monte Carlo (UppASD) the cooled state orders at 584 K, against 993 K in mean field. Since that state isn't the collinear order that was calculated, neither of its temperatures is given as a value. Couplings from small turns may not hold so far from the calculated order, so they suggest only that turning some spins would lower it.", "The response is on a k-mesh of 245 points, with a smearing of 0.1 eV.", "A metal's distant couplings converge slowly. In our test on 142 metals of up to 16 atoms, by the force theorem, a k-mesh 1.5 times as fine, with the couplings faded out by 36 Å, changed the mean-field temperature by a median 1%. It changed those stiffnesses and magnon speeds that we would give as values by a median 3%, and one in ten by over 14%, and it reversed the order's stability against small turns in 9 of the metals."]}, "run_times": {"this_property": ["r²SCAN single point (18 atoms, 48 k-points, spin-polarised, light settings): 33 s on 4 vCPUs (Intel Xeon).", "r²SCAN single point with exchange couplings (18 atoms, 245 k-points, spin-polarised): 16 min on 60 vCPUs (Intel Xeon).", "UppASD, classical Heisenberg Monte Carlo temperature scan with the model's ground state (2 spins and 306 couplings per cell, supercells of some thousands of spins): 3.2 min on 2 vCPUs (AMD EPYC).", "Together these used 17 vCPU-hours."]}}